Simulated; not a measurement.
{"formula": "C14H10CuN6O4", "space_group": "Cc", "property": "electric field gradients and quadrupole couplings", "method": {"name": "r²SCAN+rVV10", "program": "dft", "known_error": "In our tests on 74 crystals, none a known magnet or with a U, 83 quadrupole couplings lay typically 10% from the measured ones, but small ones can be far off, and in four salts with nearly degenerate d orbitals Fe's Mössbauer splittings were mostly 1.6 to 3 times too large."}, "notes": ["The gradients are for atoms at rest. Vzz is the tensor's principal value of largest size. A coupling is the size of eQVzz/h, for the isotope's tabulated quadrupole moment Q (Stone, IAEA, INDC(NDS)-0833, 2021). A site's number counts its element's sites in the structure's order.", "The gradients are those of the magnetic state, whose order, uneven filling of the orbitals or slight distortion can give a site a gradient or an asymmetry that the structure's symmetry forbids. Where it makes a site's atoms differ, the largest is given. An NQR line leaves out the hyperfine field of that order, which would split it.", "Our tests had no ²H, and no ¹⁴N in a molecule. Where water or a CH₃, NH₃ or NH₄ group turns, a measured coupling is an average, and can be far smaller.", "The remaining notes are on the crystal's structure and ground state.", "r²SCAN binds monovalent Cu in oxides too weakly against divalent Cu and the metal, by about 0.1 eV for each Cu atom in our test against measurement. So it makes Cu₂O unstable against CuO and Cu, though the real one is stable.", "Without a U, the gap in r²SCAN+rVV10 of a compound with moments on an open d shell can be several times too narrow.", "r²SCAN+rVV10 can choose the wrong magnetic order, or give one to a crystal that really has none."], "caution": "Some of these results are doubtful; see the notes after them.", "structure": {"cell": {"a": 14.122, "b": 12.109, "c": 9.25, "beta": 108.4}, "sites": [["Cu", "4a", 0, 0.1281, 0.0005], ["C", "4a", 0.0075, 0.3915, 0.2034], ["C", "4a", 0.0408, 0.039, 0.3153], ["C", "4a", 0.0783, 0.2495, 0.6878], ["C", "4a", 0.1207, 0.3016, 0.591], ["C", "4a", 0.1271, 0.2621, 0.844], ["C", "4a", 0.2081, 0.3661, 0.6452], ["C", "4a", 0.2152, 0.3247, 0.8972], ["C", "4a", 0.2572, 0.3791, 0.799], ["C", "4a", 0.32, 0.0075, 0.1062], ["C", "4a", 0.3326, 0.0954, 0.5463], ["C", "4a", 0.4031, 0.05, 0.2147], ["C", "4a", 0.4239, 0.1524, 0.5932], ["C", "4a", 0.4462, 0.4857, 0.2026], ["C", "4a", 0.4949, 0.0073, 0.7631], ["O", "4a", 0.0715, 0.0015, 0.4491], ["O", "4a", 0.0803, 0.1159, 0.2648], ["O", "4a", 0.4061, 0.4091, 0.2532], ["O", "4a", 0.4153, 0.4784, 0.5683], ["N", "4a", 0.1059, 0.2251, 0.9705], ["N", "4a", 0.1747, 0.2592, 0.0933], ["N", "4a", 0.2403, 0.3188, 0.0516], ["N", "4a", 0.2712, 0.1621, 0.439], ["N", "4a", 0.3181, 0.2529, 0.4193], ["N", "4a", 0.4099, 0.2485, 0.5111], ["H", "4a", 0.01, 0.2027, 0.645], ["H", "4a", 0.0573, 0.4701, 0.8497], ["H", "4a", 0.0781, 0.3481, 0.2378], ["H", "4a", 0.0852, 0.2933, 0.4694], ["H", "4a", 0.197, 0.1494, 0.3727], ["H", "4a", 0.238, 0.4057, 0.5638], ["H", "4a", 0.2489, 0.05, 0.0702], ["H", "4a", 0.3016, 0.3533, 0.1345], ["H", "4a", 0.3228, 0.4302, 0.8429], ["H", "4a", 0.3983, 0.1302, 0.2637]], "relaxed_in": "r²SCAN+rVV10", "starting_structure": "a measured one from the Crystallography Open Database"}, "values": {"sites": {"Cu": {"Vzz_1e21_V_per_m2": -16.6, "asymmetry": 0.06, "Vzz_axis": "at 84° to its shortest bond (to N)", "isotope": "63Cu", "quadrupole_coupling_size_MHz": 88.6, "highest_NQR_line_MHz": 44.3}, "C1": {"Vzz_1e21_V_per_m2": 2.62, "asymmetry": 0.38}, "C2": {"Vzz_1e21_V_per_m2": 3.57, "asymmetry": 0.27}, "C3": {"Vzz_1e21_V_per_m2": 2.56, "asymmetry": 0.41}, "C4": {"Vzz_1e21_V_per_m2": 2.97, "asymmetry": 0.09}, "C5": {"Vzz_1e21_V_per_m2": -2.26, "asymmetry": 0.2}, "C6": {"Vzz_1e21_V_per_m2": 3.13, "asymmetry": 0.07}, "C7": {"Vzz_1e21_V_per_m2": -2.62, "asymmetry": 0.12}, "C8": {"Vzz_1e21_V_per_m2": 2.54, "asymmetry": 0.53}, "C9": {"Vzz_1e21_V_per_m2": 2.44, "asymmetry": 0.49}, "C10": {"Vzz_1e21_V_per_m2": -2.6, "asymmetry": 0.13}, "C11": {"Vzz_1e21_V_per_m2": 2.96, "asymmetry": 0.07}, "C12": {"Vzz_1e21_V_per_m2": -2.27, "asymmetry": 0.24}, "C13": {"Vzz_1e21_V_per_m2": 3.66, "asymmetry": 0.3}, "C14": {"Vzz_1e21_V_per_m2": 2.83, "asymmetry": 0.1}, "O1": {"Vzz_1e21_V_per_m2": -9.97, "asymmetry": 0.87, "isotope": "17O", "quadrupole_coupling_size_MHz": 6.17, "highest_NQR_line_MHz": 1.67}, "O2": {"Vzz_1e21_V_per_m2": -11.5, "asymmetry": 0.51, "isotope": "17O", "quadrupole_coupling_size_MHz": 7.14, "highest_NQR_line_MHz": 2.05}, "O3": {"Vzz_1e21_V_per_m2": -11.3, "asymmetry": 0.57, "isotope": "17O", "quadrupole_coupling_size_MHz": 6.99, "highest_NQR_line_MHz": 1.98}, "O4": {"Vzz_1e21_V_per_m2": -10.0, "asymmetry": 0.82, "isotope": "17O", "quadrupole_coupling_size_MHz": 6.19, "highest_NQR_line_MHz": 1.68}, "N1": {"Vzz_1e21_V_per_m2": 5.5, "asymmetry": 0.95, "isotope": "14N", "quadrupole_coupling_size_MHz": 2.72, "highest_NQR_line_MHz": 2.69}, "N2": {"Vzz_1e21_V_per_m2": -9.51, "asymmetry": 0.51, "isotope": "14N", "quadrupole_coupling_size_MHz": 4.7, "highest_NQR_line_MHz": 4.12}, "N3": {"Vzz_1e21_V_per_m2": 5.41, "asymmetry": 0.68, "isotope": "14N", "quadrupole_coupling_size_MHz": 2.67, "highest_NQR_line_MHz": 2.46}, "N4": {"Vzz_1e21_V_per_m2": 5.43, "asymmetry": 0.7, "isotope": "14N", "quadrupole_coupling_size_MHz": 2.68, "highest_NQR_line_MHz": 2.48}, "N5": {"Vzz_1e21_V_per_m2": -9.45, "asymmetry": 0.51, "isotope": "14N", "quadrupole_coupling_size_MHz": 4.67, "highest_NQR_line_MHz": 4.1}, "N6": {"Vzz_1e21_V_per_m2": 5.48, "asymmetry": 0.95, "isotope": "14N", "quadrupole_coupling_size_MHz": 2.71, "highest_NQR_line_MHz": 2.68}, "H1": {"Vzz_1e21_V_per_m2": 2.93, "asymmetry": 0.06, "isotope": "2H", "quadrupole_coupling_size_MHz": 0.202, "highest_NQR_line_MHz": 0.154}, "H2": {"Vzz_1e21_V_per_m2": 2.91, "asymmetry": 0.07, "isotope": "2H", "quadrupole_coupling_size_MHz": 0.201, "highest_NQR_line_MHz": 0.154}, "H3": {"Vzz_1e21_V_per_m2": 2.84, "asymmetry": 0.05, "isotope": "2H", "quadrupole_coupling_size_MHz": 0.196, "highest_NQR_line_MHz": 0.15}, "H4": {"Vzz_1e21_V_per_m2": 2.89, "asymmetry": 0.07, "isotope": "2H", "quadrupole_coupling_size_MHz": 0.2, "highest_NQR_line_MHz": 0.153}, "H5": {"Vzz_1e21_V_per_m2": 2.26, "asymmetry": 0.2, "isotope": "2H", "quadrupole_coupling_size_MHz": 0.156, "highest_NQR_line_MHz": 0.125}, "H6": {"Vzz_1e21_V_per_m2": 2.82, "asymmetry": 0.06, "isotope": "2H", "quadrupole_coupling_size_MHz": 0.195, "highest_NQR_line_MHz": 0.149}, "H7": {"Vzz_1e21_V_per_m2": 2.86, "asymmetry": 0.06, "isotope": "2H", "quadrupole_coupling_size_MHz": 0.198, "highest_NQR_line_MHz": 0.151}, "H8": {"Vzz_1e21_V_per_m2": 2.23, "asymmetry": 0.18, "isotope": "2H", "quadrupole_coupling_size_MHz": 0.154, "highest_NQR_line_MHz": 0.123}, "H9": {"Vzz_1e21_V_per_m2": 2.85, "asymmetry": 0.06, "isotope": "2H", "quadrupole_coupling_size_MHz": 0.197, "highest_NQR_line_MHz": 0.15}, "H10": {"Vzz_1e21_V_per_m2": 2.88, "asymmetry": 0.05, "isotope": "2H", "quadrupole_coupling_size_MHz": 0.199, "highest_NQR_line_MHz": 0.152}}}, "ground_state": {"method": "r²SCAN+rVV10", "program": "dft", "energy_above_hull_meV_per_atom": 262, "magnetic_order": "ferromagnetic", "kind_of_order_is_decided_in_this_method": false}, "notes_on_the_results": {"notes": ["Among the atoms of Cu, Vzz lies along 2 different directions.", "By Löwdin's projections, Cu's d orbitals hold 9.28 electrons, and dxy + dx²−y² − (dxz + dyz)/2 − dz² is −0.63, with z along the axis of Vzz. These counts move charge from anions to cations, so they compare only between sites with like neighbours, and to about 0.03 electron. A positive imbalance makes Vzz more positive, but uneven p orbitals, which aren't counted, often outweigh it.", "Where the asymmetry is near 1, Vzz's sign and axis say little.", "The remaining notes are on the crystal's structure and ground state.", "The magnetic order is undecided, since the lowest states are too close to rank with confidence."]}, "run_times": {"this_property": ["r²SCAN+rVV10 single point with electric field gradients (70 atoms, 48 k-points, spin-polarised): 2.1 min on 16 vCPUs (AMD EPYC).", "r²SCAN+rVV10 single point (70 atoms, 48 k-points, spin-polarised): 2.8 min on 16 vCPUs (AMD EPYC).", "Together these used 79 vCPU-minutes."]}}